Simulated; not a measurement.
{"formula": "Ni2PtGe", "space_group": "Cmcm", "property": "Bader charges", "method": {"name": "r²SCAN, with Bader's analysis of the density", "program": "our DFT code", "known_error": "In our tests on over 100 crystals, our DFT code's and VASP's mean charges of an element differed by 0.01 e in the median, and by about 0.3 e at most, in perchlorates, where our DFT code's match a calculation with all the electrons."}, "notes": ["A Bader charge is not an oxidation state: in a salt it's usually smaller, and in an alloy it also counts how the atoms share the space.", "Our own script averages the atoms' charges, and gives any maximum of the density on a bond between two like atoms of a non-metal or metalloid to those atoms.", "Electrons between the atoms, as in an electride, count as an atom's unless the density has a maximum there.", "The values leave out spin–orbit coupling."], "caution": "The crystal's structure or ground state is in some doubt; see the notes after the results.", "values": {"mean_charges_e": {"Ni": 0.09, "Pt": -0.54, "Ge": 0.37}, "mean_basin_volumes_Å3": {"Ni": 10.9, "Pt": 18.3, "Ge": 11.4}}, "structure": {"cell": {"a": 3.615, "b": 8.421, "c": 6.763}, "sites": [["Ni", "8f", 0, 0.1369, 0.0571], ["Pt", "4c", 0, 0.4402, 0.25], ["Ge", "4c", 0, 0.7335, 0.25]], "relaxed_in": "r²SCAN", "starting_structure": "a calculated one from the Alexandria database"}, "ground_state": {"method": "r²SCAN", "program": "our DFT code", "energy_above_hull_meV_per_atom": 74, "magnetic_order": "none"}, "notes_on_the_results": {"notes": ["The remaining notes are on the crystal's structure and ground state.", "Another structure of this formula, one from Alexandria in space group P4/mmm, lies 57 meV per atom below the crystal."]}, "run_times": {"this_property": ["Our DFT code, r²SCAN single point with Bader charges (8 atoms, 864 k-points): 34 s on 4 vCPUs (AMD EPYC)."]}}